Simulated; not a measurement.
{"formula": "Cd2ZnSe3", "space_group": "Imm2", "property": "point defect", "of": {"defect": "Zn on Cd's site"}, "method": {"name": "HSE06 supercell at one k-point, with the atoms held where r²SCAN+rVV10 left them after a search in PBEsol, and corrected for its size", "program": "VASP 6.6.1, with our DFT code for the band gap and the permittivities, and pydefect 0.10.1 for the correction", "known_error": "This sort of defect wasn't checked systematically, but donors' levels deeper than 0.1 eV were 0.3 eV from measured ones on average, and anion vacancies' 0.5 eV."}, "notes": ["Charges from +2 to −2 were calculated, in a supercell of 48 atoms whose images lie 10.3 Å apart. There, at one mean-value k-point, away from Γ, VASP relaxed 17 defect structures with PBEsol, and then, with r²SCAN+rVV10, the best at each charge that the defect held. A relaxation stops, often at its first step in the second functional, once it is predicted to gain under 4 meV more in the first or 8 meV in the second, and that gain is counted. One that runs out of steps may have up to 50 meV left. The size correction (after Kumagai and Oba) uses a static permittivity of 9.7 to 9.9 by axis.", "VASP then ran HSE06 on one of the defect's structures and on the perfect cell, with the atoms held. Those are the states that were stable in r²SCAN or might become so, and the hybrid hasn't tested any other charge. The valence-band top is the perfect cell's highest level, moved by r²SCAN's step from its k-point to the true top, and the gap of 1.7 eV is HSE06's by our DFT code.", "An electron that might trap itself beside it wasn't sought. Only the nearest neighbours are listed, so longer bonds may be left out.", "The remaining notes are on the crystal's structure and ground state.", "The gap in r²SCAN+rVV10 is typically 20 to 30% too narrow, by our tests."], "structure": {"cell": {"a": 4.179, "b": 12.61, "c": 5.976}, "sites": [["Cd", "4d", 0, 0.3367, 0], ["Zn", "2a", 0, 0, 0.0014], ["Se", "2b", 0, 0.5, 0.7237], ["Se", "4d", 0, 0.1586, 0.7676]], "relaxed_in": "r²SCAN+rVV10", "starting_structure": "a calculated one from the Alexandria database"}, "values": {"host_band_gap_eV": 1.71, "stable_charges": [0], "transition_levels": []}, "ground_state": {"method": "r²SCAN+rVV10", "program": "our DFT code", "energy_above_hull_meV_per_atom": 8, "magnetic_order": "none"}, "notes_on_the_results": {"notes": ["The defect is neutral at every Fermi level, with no level found in the gap. No positive state was found to be stable in the gap. No negative state was found to be stable in the gap.", "Counting from the valence-band top, the study from r²SCAN+rVV10's energies, in the same gap, has no level in the gap.", "At a charge of 0, it has 4 Se at 2.48 Å, where Cd had 4 Se at 2.64 Å."]}, "run_times": {"this_property": ["Our DFT code, r²SCAN single point, 2 runs (6 atoms): 7 s (64 k-points) and 7 s (243 k-points) on 4 vCPUs.", "Our DFT code, r²SCAN single point with band energies (6 atoms, 64 k-points, bands at 78 k-points): 6 s on 16 vCPUs (AMD EPYC).", "Our DFT code, r²SCAN single point with band energies, 2 runs (6 atoms, bands at 4 k-points): 8 s (64 k-points) and 11 s (135 k-points) on 4 vCPUs.", "Our DFT code, HSE06 single point (6 atoms, 135 k-points): 52 s on 16 vCPUs (AMD EPYC).", "Our DFT code, r²SCAN DFPT Γ-point phonons, permittivity and Born charges with their ground state (6 atoms, 144 k-points, 576-point k-mesh for the density and further k-points of its own for the field's response): 87 s on 16 vCPUs (AMD EPYC).", "pydefect, finite-size charge corrections, 15 runs: 3 to 4 s each on 4 vCPUs (AMD EPYC), summing to 47 s.", "Its runs, timed or not, include those on the perfect crystal, and the semilocal search for the defect's structures."]}}